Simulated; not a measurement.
{"formula": "YCo2Ga3", "space_group": "P6/mmm", "property": "orbital make-up of the electronic states", "method": {"name": "r²SCAN, with Löwdin's projections of the states", "program": "our DFT code", "known_error": "In our tests on 61 crystals, our DFT code and VASP agreed within 0.05 eV on a centre and 1 point on a share nine times in ten, but another choice of orbitals often changes a share by 10 to 60% of itself, and typically moves a centre by 0.1 eV, or by 0.3 for an early metal's d and 0.7 for a metal's p."}, "notes": ["Our DFT code projects the states on free atoms' orbitals, made orthogonal by Löwdin's method, and our own script averages over energy, so counts and shares are approximate.", "A shell's centre is the mean energy of the middle 80% of its filled states, over all its element's atoms, and its marks are the means around their 10% and 90% points. Its count includes its share of the bonds, so a formally empty shell has one too.", "Energies are from the Fermi level, and states are counted down to −12 eV, or −17 for Y 4d, Ga 4s and Ga 4p. A shell may have gaps between its marks, so its centre is a mean and needn't be a level. Weight in a distant band can pull a mark far out, and the centre too.", "Densities of states are of both spins, and are converged to about 5%, except beside narrow peaks and in dips. Those at the Fermi level are averaged over about 0.1 eV, so beside a steep edge they take in its tail.", "The rest of the states lies in shells that aren't named, such as most elements' outer s, or in no orbital, as between the atoms. Most metals' empty p shells aren't projected on, so their neighbours' counts and shares take in part of that weight.", "The d shell of Y is wide enough to take in part of the neighbours' states, so its weight in the filled states and at the Fermi level can be too high.", "The remaining notes are on the crystal's structure and ground state.", "r²SCAN puts the magnetic metals Cr, Fe and Co too low in energy beside many of their compounds, so one that has been made can seem unstable, most of all where that element is among its competing phases.", "r²SCAN can give a metal moments that are too large, or that the real one lacks, and can choose the wrong order."], "caution": "The crystal's structure or ground state is in some doubt; see the notes after the results.", "values": {"filled_shells": {"Y 4d": {"electrons_per_atom": 2.1, "centre_eV": -2.44, "lower_mark_eV": -6.9, "upper_mark_eV": -0.4}, "Co 3d": {"electrons_per_atom": 7.9, "centre_eV": -1.91, "lower_mark_eV": -3.4, "upper_mark_eV": -0.6}, "Ga 4s": {"electrons_per_atom": 1.0, "centre_eV": -7.28, "lower_mark_eV": -10.4, "upper_mark_eV": -3.1}, "Ga 4p": {"electrons_per_atom": 2.4, "centre_eV": -3.84, "lower_mark_eV": -8.6, "upper_mark_eV": -1.0}}, "states_at_the_fermi_level_per_eV_per_atom": 0.45, "mean_states_per_eV_per_atom_in_ranges_from_the_fermi_level": {"−1.5 to 0 eV": 1.02, "−0.3 to 0 eV": 0.58, "0 to 0.3 eV": 0.89, "0 to 1.5 eV": 0.47}, "shares_at_the_fermi_level_percent": {"Co 3d": 60, "Ga 4p": 19, "Y 4d": 15, "Ga 4s": 1, "the rest": 4}, "states_at_the_fermi_level_per_eV_per_atom_of_its_element": {"Y 4d": 0.41, "Co 3d": 0.8, "Ga 4s": 0.013, "Ga 4p": 0.17}}, "structure": {"cell": {"a": 5.217, "c": 3.948}, "sites": [["Y", "1a", 0, 0, 0], ["Co", "2c", "1/3", "2/3", 0], ["Ga", "3g", 0.5, 0, 0.5]], "relaxed_in": "r²SCAN", "starting_structure": "a calculated one from the Alexandria database"}, "ground_state": {"method": "r²SCAN", "program": "our DFT code", "energy_above_hull_meV_per_atom": 81, "magnetic_order": "antiferromagnetic"}, "notes_on_the_results": {"notes": ["Within 1.5 eV of the Fermi level the density of states, per eV and atom and averaged over about 0.1 eV, is highest (1.68) at −1.40 eV. It stays above half of that from −1.58 to −0.63 eV, which reaches beyond those 1.5 eV. Within 1.5 eV of the Fermi level it is lowest (0.26) at the upper end of that range.", "The remaining notes are on the crystal's structure and ground state.", "Another structure of this formula, one from OQMD in space group Cmcm, lies 26 meV per atom below the crystal."]}, "run_times": {"this_property": ["Our DFT code, r²SCAN single point with density of states (12 atoms, 320 k-points, 2,025-point k-mesh for the density of states, spin-polarised): 29 s on 16 vCPUs (AMD EPYC)."]}}